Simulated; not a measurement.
{"formula": "Co2Rh4GaAl", "space_group": "P4/mmm", "property": "magnetic moments under pressure", "method": {"name": "r²SCAN, from cells of slightly less and more volume with the shape and atoms relaxed, at 0 K", "program": "dft", "known_error": "In our tests of r²SCAN on three strongly magnetic metals, the net moment's fall with pressure was within 12% of the measured one in two of them, but three times too small in YFe₂, and in 29 crystals whose d ln m/d ln V was 1 or more, another meta-GGA found no magnetic order in half, and typically differed by a factor of two in the rest."}, "notes": ["The remaining notes are on the crystal's structure and ground state.", "r²SCAN puts the magnetic metals Cr, Fe and Co too low in energy beside many of their compounds, so one that has been made can seem unstable, most of all where that element is among its competing phases.", "r²SCAN can give a metal moments that are too large, or that the real one lacks, and can choose the wrong order."], "caution": "Some of these results are doubtful; see the notes after them.", "structure": {"cell": {"a": 4.212, "c": 5.904}, "sites": [["Co", "1a", 0, 0, 0], ["Co", "1d", 0.5, 0.5, 0.5], ["Rh", "4i", 0, 0.5, 0.2475], ["Ga", "1b", 0, 0, 0.5], ["Al", "1c", 0.5, 0.5, 0]], "relaxed_in": "r²SCAN", "starting_structure": "a calculated one from the Open Quantum Materials Database"}, "values": {"log_moment_slope_with_log_volume": 0.24, "hydrostatic_bulk_modulus_GPa": 217}, "ground_state": {"method": "r²SCAN", "program": "dft", "energy_above_hull_meV_per_atom": 20, "magnetic_order": "ferromagnetic"}, "notes_on_the_results": {"notes": ["With 2% less and more volume (steps of 0.02 in ln V), and the shape and atoms relaxed, in the same magnetic order, the pressure changes by +4.56 and −4.14 GPa, which is a bulk modulus of 217 GPa. Each 1% of volume changes a by 0.33% and c by 0.33%.", "The integral of the spin density's size, which is 0.87 μB per atom, changes by −0.49% when squeezed and by +0.48% when stretched, so d ln m/d ln V is 0.24. The net moment changes by −0.004 and +0.003 μB per formula unit.", "Its elastic constants didn't settle whether the structure is mechanically stable, and these results are for it with its symmetry kept."]}, "run_times": {"this_property": ["r²SCAN relaxation in a fixed cell, 5 runs (8 atoms, 810 k-points, spin-polarised): from 17 s to 26 s (both of those: 1 step) on 16 vCPUs (Intel Xeon), summing to 1.9 min."]}}